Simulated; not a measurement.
{"material": "Mg on GaSb(001)", "family": "semiconductors under one contact", "design": {"semiconductor": "GaSb", "face": "(001)", "contact": "Mg"}, "name": "Mg on GaSb(001)", "semiconductor": "GaSb", "semiconductor_face": "(001)", "contact": "Mg", "contact_structure": "hcp", "contact_space_group": "P6_3/mmc", "spin": "none, so any magnetic order is left out", "terminating_element": null, "segregated_element": null, "method": "Periodic cells of alternating semiconductor and contact, each with two interfaces and its own orientation of the contact, which takes the strain. The learned potential PET-MAD chose each cell's endings and arrangement. Our DFT code then relaxed all but the semiconductor's middle in r²SCAN (PAW, 480 eV). A barrier joins r²SCAN's Fermi level to the bulk's HSE06 band edges through the electrostatic potential in that middle, with spin–orbit coupling in the valence edge. It and the interface energy are means of the cell's two interfaces. The interface energy is against the bulk semiconductor and the strained contact, whose strain energy is the learned potential's, at the chemical potentials given, and against the pure element for any added atoms. A relaxation has settled once its forces are under 0.12 eV/Å and the next step promises under 0.03 eV, or once they are under 0.35 eV/Å and two steps have gained under 0.03 eV.", "check_against_measurements": {"summary": "The calculated electron barriers were compared with 84 published values, for cleanly laid metals and a few silicides on 16 semiconductors, and their difference between two semiconductors under one contact was 0.42 eV off (root mean square), or 0.38 eV without two partly finished cases. Diamond, SiC, GaN and ZnO were then set aside, as their barriers had been 0.6 to 1.2 eV off in separate checks of changing the contact, and on the other eleven it was 0.30 eV off, against 0.58 eV for predicting none, with barriers that were 0.16 eV too low on average, and nearly 0.4 eV on ZnS, ZnTe and CdTe. The difference between two contacts on one III–V crystal was worse than predicting none, and so was that between two nitrides or other such compounds on Si or Ge. On Ge, counting a later comparison, six of the seven contacts that were calculated under 0.35 eV measure 0.49 to 0.60. The ordered alloys, InAs, GaSb, AlSb, AlP, BP, BAs, BeTe, CdSe, the polar faces of CdS, compound contacts on any of these but Si and Ge, hole barriers, interface energies and the effect of changing the face are unchecked.", "properties": {"electron barrier": {"bar": "missed, with an error in a change of 0.42 eV, against a bar of 0.40 and 1.50 for predicting no change, once two partly finished cases are counted", "least_change_taken_as_resolved": "0.45 eV"}}, "failed": {"a barrier's change between two contacts on one III–V crystal": "an error in a change of 0.22 eV, against a bar of 0.40 and 0.17 for predicting no change", "a barrier's change between two nitrides or other such compounds on Si or Ge": "an error in a change of 0.36 eV, against a bar of 0.40 and 0.26 for predicting no change"}}, "notes": ["every interface is clean and at 0 K; the search lets the outer 3 to 4 Å of each crystal mix, which for a reactive metal can take up most or all of the contact, as that may be only 11 Å thick", "the search is short and can miss the lowest arrangement, and the barriers have no image lowering or band bending", "the k-mesh is shifted to leave out the zone's centre, so states at a band's very edge aren't sampled; a negative barrier means that the Fermi level lies in the band, and its size is rough", "VASP supplied the band edges' small steps from the k-mesh to the true extrema, and the spin–orbit shift"], "caution": "Some of these results are doubtful; see the notes after them.", "electron_barrier_eV": 0.27, "hole_barrier_eV": 0.26, "hse06_band_gap_eV": 0.54, "interface_energy_J_per_m2": 0.13, "values_are": "means over the cells", "cells_without_a_result": 0, "barrier_standard_error_eV": 0.07, "barrier_standard_error_is": "from the 0.14 eV by which such a contact's cells usually scatter", "chemical_potentials_against_the_elements_eV": {"Ga": -0.23, "Sb": -0.23, "Mg": 0.0}, "cells": [{"contact_face": "(10-11)", "contact_strains_percent": [4.5, -3.2], "area_angstrom2": 94.0, "formula": "Ga35Mg60Sb40", "electron_barrier_eV": 0.17, "hole_barrier_eV": 0.37, "interface_energy_J_per_m2": 0.14, "rough_electron_barriers_at_the_semiconductors_upper_and_lower_faces_from_the_field_in_its_middle_eV": [0.25, 0.08], "depth_of_the_deepest_atom_whose_bonding_differs_from_the_bulks_angstrom": 4.6, "k_mesh": [4, 2, 1], "largest_force_eV_per_angstrom": 0.06, "relaxation_settled": true, "thickest_mixed_layer_angstrom": 2.9, "contact_atoms": 60, "contact_atoms_over_3.6_angstrom_from_the_semiconductors": 30, "structure_from_the_learned_potential": {"lattice_angstrom": [[4.336, 4.336, 0.0], [-13.008, 8.672, 0.0], [-4.652, 2.026, 36.939]], "species": ["Mg", "Mg", "Mg", "Mg", "Mg", "Mg", "Mg", "Mg", "Mg", "Mg", "Mg", "Mg", "Mg", "Mg", "Mg", "Mg", "Mg", "Mg", "Mg", "Mg", "Sb", "Sb", "Sb", "Sb", "Mg", "Sb", "Ga", "Ga", "Ga", "Ga", "Ga", "Sb", "Sb", "Sb", "Sb", "Sb", "Ga", "Ga", "Ga", "Ga", "Ga", "Sb", "Sb", "Sb", "Sb", "Sb", "Ga", "Ga", "Ga", "Ga", "Ga", "Sb", "Sb", "Sb", "Sb", "Sb", "Ga", "Ga", "Ga", "Ga", "Ga", "Sb", "Sb", "Sb", "Sb", "Sb", "Ga", "Ga", "Ga", "Ga", "Ga", "Sb", "Sb", "Sb", "Sb", "Sb", "Ga", "Ga", "Ga", "Ga", "Ga", "Sb", "Sb", "Sb", "Sb", "Sb", "Ga", "Ga", "Ga", "Ga", "Ga", "Mg", "Mg", "Mg", "Mg", "Sb", "Mg", "Mg", "Mg", "Mg", "Mg", "Sb", "Sb", "Sb", "Sb", "Mg", "Mg", "Mg", "Mg", "Mg", "Mg", "Mg", "Mg", "Mg", "Mg", "Mg", "Mg", "Mg", "Mg", "Mg", "Mg", "Mg", "Mg", "Mg", "Mg", "Mg", "Mg", "Mg", "Mg", "Mg", "Mg", "Mg", "Mg", "Mg", "Mg"], "cartesian_positions_angstrom": [[-8.626, 6.528, -14.534], [-6.478, 4.337, -14.583], [-2.163, 4.306, -14.547], [-10.817, 8.69, -14.566], [0.01, 2.161, -14.424], [-6.459, 8.693, -14.604], [-4.293, 6.49, -14.486], [2.173, 4.337, -14.538], [-8.654, 10.864, -14.477], [-0.006, 6.483, -14.436], [-8.637, 4.359, -12.348], [-4.324, 4.323, -12.239], [-8.638, 8.68, -12.333], [0.014, -0.005, -12.219], [-6.425, 6.526, -12.163], [-6.502, 10.843, -12.166], [-2.162, 2.157, -12.022], [0.007, 4.323, -12.208], [-10.806, 10.824, -12.06], [-2.174, 6.504, -12.061], [2.175, 4.308, -10.135], [-10.784, 8.664, -10.112], [-6.546, 4.338, -10.119], [-2.169, 4.349, -10.136], [-8.647, 6.509, -10.002], [-6.493, 8.68, -10.096], [-13.0, 8.718, -8.516], [0.003, 4.338, -8.499], [-4.338, 4.296, -8.514], [-4.337, 8.532, -8.388], [-8.655, 8.821, -8.39], [0.002, 2.184, -6.933], [-8.672, 6.507, -6.917], [-8.668, 10.942, -6.886], [-0.003, 6.492, -6.933], [-4.339, 6.411, -6.886], [-6.504, 10.84, -5.366], [-2.168, 6.504, -5.366], [-6.504, 6.504, -5.366], [2.168, 2.168, -5.366], [-2.168, 2.168, -5.366], [-10.84, 8.672, -3.833], [-2.168, 8.672, -3.833], [-6.504, 8.672, -3.833], [2.168, 4.336, -3.833], [-2.168, 4.336, -3.833], [-4.336, 8.672, -2.3], [0.0, 4.336, -2.3], [-4.336, 4.336, -2.3], [-8.672, 8.672, -2.3], [4.336, 4.336, -2.3], [-8.672, 6.504, -0.766], [0.0, 6.504, -0.766], [-4.336, 6.504, -0.766], [-8.672, 10.84, -0.766], [0.0, 2.168, -0.766], [-2.168, 6.504, 0.766], [2.168, 2.168, 0.766], [-2.168, 2.168, 0.766], [-6.504, 6.504, 0.766], [-6.504, 10.84, 0.766], [-2.168, 8.672, 2.3], [2.168, 4.336, 2.3], [-2.168, 4.336, 2.3], [-6.504, 8.672, 2.3], [-10.84, 8.672, 2.3], [0.0, 4.336, 3.833], [-8.672, 8.672, 3.833], [4.336, 4.336, 3.833], [-4.336, 4.336, 3.833], [-4.336, 8.672, 3.833], [0.0, 6.504, 5.366], [-8.672, 10.84, 5.366], [0.0, 2.168, 5.366], [-4.336, 6.504, 5.366], [-8.672, 6.504, 5.366], [2.182, 2.193, 6.929], [-6.518, 6.56, 6.91], [-6.503, 10.798, 6.929], [-2.17, 2.163, 6.845], [-2.168, 6.549, 6.898], [-10.824, 8.662, 8.431], [2.224, 4.448, 8.486], [-2.168, 4.317, 8.456], [-6.485, 8.619, 8.597], [-2.259, 8.687, 8.528], [-8.733, 8.285, 10.022], [0.109, 0.14, 10.089], [0.036, 4.478, 10.076], [-4.422, 4.862, 10.115], [-4.588, 7.437, 10.304], [-2.866, 2.456, 10.608], [-4.04, 10.079, 10.454], [-1.712, 6.647, 10.582], [-9.14, 10.719, 10.941], [1.074, 2.314, 11.563], [-8.944, 8.261, 12.741], [-0.243, 0.066, 12.872], [-4.582, 4.256, 12.861], [-4.695, 8.396, 12.925], [-0.342, 4.344, 12.948], [-6.906, 10.677, 13.193], [-6.838, 6.251, 13.229], [-2.471, 2.066, 13.394], [-2.437, 6.384, 13.371], [-9.021, 6.282, 15.357], [1.916, 4.219, 15.41], [-6.874, 8.492, 15.331], [-9.025, 10.703, 15.274], [-2.478, 8.53, 15.425], [-0.286, 6.399, 15.464], [-0.196, 2.07, 15.373], [-2.445, 4.214, 15.469], [-4.67, 6.35, 15.436], [-11.115, 8.518, 15.317], [-2.473, 6.368, 17.799], [-4.683, 8.506, 17.696], [-8.971, 8.505, 17.656], [1.921, 2.036, 17.701], [-0.264, 4.219, 17.714], [-4.64, 4.199, 17.733], [-6.843, 6.332, 17.768], [-11.165, 6.358, 17.714], [-13.266, 8.548, 17.67], [-2.424, 2.043, 17.769], [-4.653, 6.345, 20.1], [-8.991, 6.338, 20.068], [-11.108, 8.541, 20.039], [-0.264, 2.052, 20.059], [-2.457, 4.204, 20.085], [-2.488, 8.515, 20.092], [-6.819, 8.508, 20.065], [-8.946, 10.707, 20.049], [1.901, 4.216, 20.049], [-0.288, 6.374, 20.096]]}, "structure_relaxed_in_r2scan": {"lattice_angstrom": [[4.336, 4.336, 0.0], [-13.008, 8.672, 0.0], [-4.66, 2.017, 36.884]], "species": ["Mg", "Mg", "Mg", "Mg", "Mg", "Mg", "Mg", "Mg", "Mg", "Mg", "Mg", "Mg", "Mg", "Mg", "Mg", "Mg", "Mg", "Mg", "Mg", "Mg", "Sb", "Sb", "Sb", "Sb", "Mg", "Sb", "Ga", "Ga", "Ga", "Ga", "Ga", "Sb", "Sb", "Sb", "Sb", "Sb", "Ga", "Ga", "Ga", "Ga", "Ga", "Sb", "Sb", "Sb", "Sb", "Sb", "Ga", "Ga", "Ga", "Ga", "Ga", "Sb", "Sb", "Sb", "Sb", "Sb", "Ga", "Ga", "Ga", "Ga", "Ga", "Sb", "Sb", "Sb", "Sb", "Sb", "Ga", "Ga", "Ga", "Ga", "Ga", "Sb", "Sb", "Sb", "Sb", "Sb", "Ga", "Ga", "Ga", "Ga", "Ga", "Sb", "Sb", "Sb", "Sb", "Sb", "Ga", "Ga", "Ga", "Ga", "Ga", "Mg", "Mg", "Mg", "Mg", "Sb", "Mg", "Mg", "Mg", "Mg", "Mg", "Sb", "Sb", "Sb", "Sb", "Mg", "Mg", "Mg", "Mg", "Mg", "Mg", "Mg", "Mg", "Mg", "Mg", "Mg", "Mg", "Mg", "Mg", "Mg", "Mg", "Mg", "Mg", "Mg", "Mg", "Mg", "Mg", "Mg", "Mg", "Mg", "Mg", "Mg", "Mg", "Mg", "Mg"], "cartesian_positions_angstrom": [[-8.621, 6.532, -14.542], [-6.475, 4.339, -14.573], [-2.17, 4.303, -14.535], [-10.815, 8.684, -14.556], [0.006, 2.157, -14.433], [-6.457, 8.699, -14.604], [-4.297, 6.497, -14.509], [2.172, 4.338, -14.528], [-8.656, 10.862, -14.504], [-0.006, 6.481, -14.439], [-8.646, 4.366, -12.352], [-4.332, 4.321, -12.247], [-8.634, 8.678, -12.345], [0.015, -0.005, -12.232], [-6.43, 6.518, -12.186], [-6.505, 10.854, -12.196], [-2.168, 2.157, -12.01], [0.002, 4.324, -12.19], [-10.806, 10.815, -12.063], [-2.189, 6.513, -12.065], [2.182, 4.304, -10.132], [-10.766, 8.661, -10.119], [-6.55, 4.341, -10.125], [-2.18, 4.355, -10.135], [-8.647, 6.509, -10.035], [-6.492, 8.683, -10.144], [-12.983, 8.705, -8.503], [0.0, 4.337, -8.488], [-4.347, 4.302, -8.498], [-4.338, 8.532, -8.375], [-8.65, 8.816, -8.371], [0.002, 2.18, -6.924], [-8.671, 6.506, -6.893], [-8.666, 10.94, -6.865], [-0.002, 6.492, -6.921], [-4.341, 6.406, -6.865], [-6.504, 10.84, -5.366], [-2.168, 6.504, -5.366], [-6.504, 6.504, -5.366], [2.168, 2.168, -5.366], [-2.168, 2.168, -5.366], [-10.84, 8.672, -3.833], [-2.168, 8.672, -3.833], [-6.504, 8.672, -3.833], [2.168, 4.336, -3.833], [-2.168, 4.336, -3.833], [-4.336, 8.672, -2.3], [0.0, 4.336, -2.3], [-4.336, 4.336, -2.3], [-8.672, 8.672, -2.3], [4.336, 4.336, -2.3], [-8.672, 6.504, -0.766], [0.0, 6.504, -0.766], [-4.336, 6.504, -0.766], [-8.672, 10.84, -0.766], [0.0, 2.168, -0.766], [-2.168, 6.504, 0.766], [2.168, 2.168, 0.766], [-2.168, 2.168, 0.766], [-6.504, 6.504, 0.766], [-6.504, 10.84, 0.766], [-2.168, 8.672, 2.3], [2.168, 4.336, 2.3], [-2.168, 4.336, 2.3], [-6.504, 8.672, 2.3], [-10.84, 8.672, 2.3], [0.0, 4.336, 3.833], [-8.672, 8.672, 3.833], [4.336, 4.336, 3.833], [-4.336, 4.336, 3.833], [-4.336, 8.672, 3.833], [0.0, 6.504, 5.366], [-8.672, 10.84, 5.366], [0.0, 2.168, 5.366], [-4.336, 6.504, 5.366], [-8.672, 6.504, 5.366], [2.177, 2.162, 6.93], [-6.523, 6.575, 6.91], [-6.503, 10.795, 6.935], [-2.169, 2.156, 6.851], [-2.166, 6.565, 6.898], [-10.832, 8.651, 8.452], [2.22, 4.422, 8.471], [-2.179, 4.331, 8.431], [-6.484, 8.625, 8.596], [-2.282, 8.695, 8.53], [-8.725, 8.304, 10.038], [0.096, 0.174, 10.126], [0.032, 4.494, 10.051], [-4.424, 4.852, 10.1], [-4.558, 7.439, 10.294], [-2.864, 2.458, 10.614], [-4.088, 10.088, 10.498], [-1.656, 6.678, 10.602], [-9.116, 10.739, 11.002], [1.065, 2.347, 11.545], [-8.914, 8.247, 12.77], [-0.254, 0.076, 12.895], [-4.562, 4.277, 12.863], [-4.691, 8.384, 12.944], [-0.319, 4.358, 12.984], [-6.799, 10.623, 13.216], [-6.794, 6.229, 13.218], [-2.491, 2.106, 13.408], [-2.419, 6.393, 13.362], [-8.999, 6.273, 15.35], [1.946, 4.229, 15.349], [-6.873, 8.478, 15.311], [-9.03, 10.68, 15.191], [-2.475, 8.522, 15.412], [-0.283, 6.4, 15.456], [-0.16, 2.101, 15.307], [-2.43, 4.217, 15.454], [-4.664, 6.336, 15.412], [-11.106, 8.512, 15.255], [-2.474, 6.379, 17.79], [-4.694, 8.498, 17.698], [-8.981, 8.493, 17.63], [1.937, 2.046, 17.665], [-0.266, 4.217, 17.702], [-4.636, 4.188, 17.736], [-6.839, 6.303, 17.762], [-11.181, 6.352, 17.677], [-13.252, 8.558, 17.633], [-2.413, 2.035, 17.738], [-4.664, 6.338, 20.082], [-8.998, 6.331, 20.041], [-11.114, 8.534, 20.0], [-0.263, 2.053, 20.012], [-2.462, 4.187, 20.054], [-2.496, 8.506, 20.083], [-6.831, 8.496, 20.04], [-8.952, 10.704, 20.006], [1.904, 4.224, 20.011], [-0.294, 6.363, 20.067]]}}, {"contact_face": "(0001)", "contact_strains_percent": [5.4, -6.1], "area_angstrom2": 112.8, "formula": "Ga48Mg77Sb55", "electron_barrier_eV": 0.33, "hole_barrier_eV": 0.21, "interface_energy_J_per_m2": 0.09, "k_mesh": [4, 2, 1], "largest_force_eV_per_angstrom": 0.045, "relaxation_settled": true, "thickest_mixed_layer_angstrom": 4.8, "contact_atoms": 77, "contact_atoms_over_3.6_angstrom_from_the_semiconductors": 39, "structure_from_the_learned_potential": {"lattice_angstrom": [[-8.672, 0.0, 0.0], [-4.336, -13.008, 0.0], [3.726, 2.605, 41.798]], "species": ["Mg", "Mg", "Mg", "Mg", "Mg", "Mg", "Mg", "Mg", "Mg", "Mg", "Mg", "Mg", "Mg", "Sb", "Sb", "Mg", "Mg", "Mg", "Mg", "Mg", "Mg", "Sb", "Mg", "Mg", "Mg", "Sb", "Ga", "Sb", "Sb", "Ga", "Mg", "Ga", "Mg", "Mg", "Ga", "Ga", "Ga", "Mg", "Sb", "Sb", "Sb", "Sb", "Sb", "Sb", "Ga", "Ga", "Ga", "Ga", "Ga", "Ga", "Sb", "Sb", "Sb", "Sb", "Sb", "Sb", "Ga", "Ga", "Ga", "Ga", "Ga", "Ga", "Sb", "Sb", "Sb", "Sb", "Sb", "Sb", "Ga", "Ga", "Ga", "Ga", "Ga", "Ga", "Sb", "Sb", "Sb", "Sb", "Sb", "Sb", "Ga", "Ga", "Ga", "Ga", "Ga", "Ga", "Sb", "Sb", "Sb", "Sb", "Sb", "Sb", "Ga", "Ga", "Ga", "Ga", "Ga", "Ga", "Sb", "Sb", "Sb", "Sb", "Sb", "Sb", "Ga", "Ga", "Ga", "Ga", "Ga", "Ga", "Sb", "Sb", "Sb", "Sb", "Sb", "Sb", "Ga", "Ga", "Ga", "Ga", "Ga", "Mg", "Mg", "Sb", "Sb", "Sb", "Ga", "Sb", "Mg", "Sb", "Mg", "Mg", "Mg", "Mg", "Mg", "Mg", "Mg", "Mg", "Mg", "Sb", "Sb", "Mg", "Mg", "Mg", "Mg", "Mg", "Mg", "Mg", "Mg", "Mg", "Mg", "Mg", "Mg", "Mg", "Mg", "Mg", "Mg", "Mg", "Mg", "Mg", "Mg", "Mg", "Mg", "Mg", "Mg", "Mg", "Mg", "Mg", "Mg", "Mg", "Mg", "Mg", "Mg", "Mg", "Mg", "Mg", "Mg", "Mg", "Mg", "Mg"], "cartesian_positions_angstrom": [[-5.496, -9.905, -17.956], [-8.279, -7.765, -17.908], [-8.565, -10.796, -17.836], [-5.026, -3.864, -17.806], [-5.277, -6.869, -17.832], [-11.258, -8.792, -17.796], [-7.73, -1.739, -17.741], [-8.067, -4.846, -17.666], [-5.964, -12.898, -17.667], [-11.573, -11.798, -17.536], [-4.617, -0.795, -17.476], [-2.101, -2.886, -17.466], [-2.36, -5.857, -17.315], [-6.97, -9.164, -15.573], [-6.887, -3.316, -15.466], [-4.172, -8.127, -15.198], [-9.652, -7.856, -15.204], [-5.144, -11.347, -15.117], [-8.426, -11.842, -14.994], [-6.68, -6.185, -15.011], [-6.94, -0.433, -14.847], [-11.059, -10.404, -14.778], [-1.848, -1.224, -14.817], [-4.033, -3.729, -14.796], [-9.557, -4.374, -14.706], [-4.502, -1.254, -13.255], [-8.466, -2.242, -13.157], [-4.237, -6.15, -13.195], [-8.706, -6.523, -12.885], [-4.544, -12.738, -12.81], [-7.701, -9.285, -12.678], [-7.131, -12.031, -12.486], [-10.275, -11.186, -12.064], [-2.16, -2.123, -11.706], [-6.606, -2.113, -11.537], [-6.322, -6.369, -11.483], [-2.257, -6.511, -11.368], [-4.629, -10.932, -10.744], [-10.86, -8.884, -10.213], [-6.414, -8.684, -10.116], [-10.87, -12.98, -9.962], [-2.166, -4.297, -9.988], [-6.577, -12.98, -9.912], [-6.436, -4.245, -9.945], [-8.677, -8.697, -8.572], [-4.251, -8.646, -8.471], [-8.669, -4.357, -8.478], [-4.279, -4.32, -8.423], [-8.687, -0.01, -8.379], [-8.731, -12.993, -8.368], [-8.672, -6.534, -6.951], [-8.676, -2.204, -6.898], [-4.324, -6.497, -6.908], [-4.336, -2.172, -6.875], [-8.676, -10.797, -6.908], [-4.336, -10.813, -6.892], [-6.504, -10.84, -5.366], [-6.504, -6.504, -5.366], [-10.84, -10.84, -5.366], [-2.168, -6.504, -5.366], [-2.168, -2.168, -5.366], [-6.504, -2.168, -5.366], [-6.504, -8.672, -3.833], [-6.504, -4.336, -3.833], [-10.84, -8.672, -3.833], [-2.168, -4.336, -3.833], [-2.168, 0.0, -3.833], [-6.504, 0.0, -3.833], [0.0, 0.0, -2.3], [-4.336, -8.672, -2.3], [-4.336, 0.0, -2.3], [-8.672, -8.672, -2.3], [-8.672, -4.336, -2.3], [-4.336, -4.336, -2.3], [-4.336, -10.84, -0.766], [-4.336, -6.504, -0.766], [-8.672, -10.84, -0.766], [-8.672, -6.504, -0.766], [-8.672, -2.168, -0.766], [-4.336, -2.168, -0.766], [-6.504, -2.168, 0.766], [-10.84, -10.84, 0.766], [-2.168, -2.168, 0.766], [-6.504, -10.84, 0.766], [-6.504, -6.504, 0.766], [-2.168, -6.504, 0.766], [-6.504, 0.0, 2.3], [-10.84, -8.672, 2.3], [-2.168, 0.0, 2.3], [-6.504, -8.672, 2.3], [-6.504, -4.336, 2.3], [-2.168, -4.336, 2.3], [-4.336, -4.336, 3.833], [-4.336, 0.0, 3.833], [-8.672, -4.336, 3.833], [0.0, 0.0, 3.833], [-4.336, -8.672, 3.833], [-8.672, -8.672, 3.833], [-4.336, -2.168, 5.366], [-8.672, -10.84, 5.366], [-8.672, -2.168, 5.366], [-4.336, -10.84, 5.366], [-4.336, -6.504, 5.366], [-8.672, -6.504, 5.366], [-2.175, -6.543, 6.933], [-2.173, -2.172, 6.907], [-6.498, -6.561, 6.912], [-6.502, -2.145, 6.902], [-10.835, -10.836, 6.901], [-6.508, -10.819, 6.891], [-6.764, -12.988, 8.363], [-10.586, -12.989, 8.404], [-6.491, -4.352, 8.416], [-6.445, -8.702, 8.494], [-10.818, -8.708, 8.497], [-2.259, -4.349, 8.477], [-4.35, -12.967, 9.418], [-8.648, -4.329, 9.922], [-8.621, -8.697, 10.012], [-4.288, -8.682, 10.099], [-4.485, -4.149, 10.146], [-6.904, -13.023, 11.137], [-10.608, -12.961, 11.222], [-8.779, -1.961, 11.261], [-4.325, -11.02, 11.516], [-8.661, -6.537, 11.572], [-4.382, -2.145, 11.712], [-4.295, -6.513, 11.727], [-2.219, -4.363, 11.74], [-8.63, -10.775, 11.831], [-6.585, -5.826, 13.405], [-2.005, -1.78, 13.593], [-10.693, -6.95, 13.62], [-10.991, -10.625, 13.626], [-6.173, -11.467, 13.681], [-7.395, -1.851, 13.724], [-8.051, -8.767, 13.748], [-4.592, -0.197, 13.769], [-4.874, -8.536, 13.765], [-4.994, -3.419, 14.132], [-9.357, -4.232, 14.214], [-12.783, -12.696, 15.992], [-6.629, -7.597, 16.216], [-3.093, -3.673, 16.265], [-9.689, -8.717, 16.269], [-3.914, -9.763, 16.338], [-9.837, -11.673, 16.334], [-2.808, -0.508, 16.331], [-5.842, -1.618, 16.402], [-3.691, -6.754, 16.376], [-6.932, -10.52, 16.393], [-6.307, -4.662, 16.435], [-9.314, -5.812, 16.486], [-8.914, -2.548, 16.484], [-1.99, -2.132, 18.932], [-7.616, -1.135, 18.968], [-4.591, -0.167, 18.907], [-5.857, -12.136, 18.876], [-2.376, -5.135, 18.886], [-8.023, -4.166, 18.935], [-4.993, -3.144, 18.965], [-11.223, -8.161, 18.906], [-8.238, -7.222, 18.9], [-5.328, -6.132, 18.93], [-11.566, -11.168, 18.896], [-8.568, -10.206, 18.935], [-5.563, -9.116, 18.904], [-8.904, -2.706, 21.538], [-5.974, -1.669, 21.634], [-2.969, -0.655, 21.482], [-4.279, -12.672, 21.597], [-9.285, -5.733, 21.393], [-6.337, -4.641, 21.487], [-3.271, -3.648, 21.492], [-9.505, -8.786, 21.461], [-6.572, -7.679, 21.507], [-3.585, -6.683, 21.409], [-9.944, -11.732, 21.486], [-6.857, -10.686, 21.586], [-3.85, -9.692, 21.494]]}, "structure_relaxed_in_r2scan": {"lattice_angstrom": [[-8.672, 0.0, 0.0], [-4.336, -13.008, 0.0], [3.75, 2.681, 41.783]], "species": ["Mg", "Mg", "Mg", "Mg", "Mg", "Mg", "Mg", "Mg", "Mg", "Mg", "Mg", "Mg", "Mg", "Sb", "Sb", "Mg", "Mg", "Mg", "Mg", "Mg", "Mg", "Sb", "Mg", "Mg", "Mg", "Sb", "Ga", "Sb", "Sb", "Ga", "Mg", "Ga", "Mg", "Mg", "Ga", "Ga", "Ga", "Mg", "Sb", "Sb", "Sb", "Sb", "Sb", "Sb", "Ga", "Ga", "Ga", "Ga", "Ga", "Ga", "Sb", "Sb", "Sb", "Sb", "Sb", "Sb", "Ga", "Ga", "Ga", "Ga", "Ga", "Ga", "Sb", "Sb", "Sb", "Sb", "Sb", "Sb", "Ga", "Ga", "Ga", "Ga", "Ga", "Ga", "Sb", "Sb", "Sb", "Sb", "Sb", "Sb", "Ga", "Ga", "Ga", "Ga", "Ga", "Ga", "Sb", "Sb", "Sb", "Sb", "Sb", "Sb", "Ga", "Ga", "Ga", "Ga", "Ga", "Ga", "Sb", "Sb", "Sb", "Sb", "Sb", "Sb", "Ga", "Ga", "Ga", "Ga", "Ga", "Ga", "Sb", "Sb", "Sb", "Sb", "Sb", "Sb", "Ga", "Ga", "Ga", "Ga", "Ga", "Mg", "Mg", "Sb", "Sb", "Sb", "Ga", "Sb", "Mg", "Sb", "Mg", "Mg", "Mg", "Mg", "Mg", "Mg", "Mg", "Mg", "Mg", "Sb", "Sb", "Mg", "Mg", "Mg", "Mg", "Mg", "Mg", "Mg", "Mg", "Mg", "Mg", "Mg", "Mg", "Mg", "Mg", "Mg", "Mg", "Mg", "Mg", "Mg", "Mg", "Mg", "Mg", "Mg", "Mg", "Mg", "Mg", "Mg", "Mg", "Mg", "Mg", "Mg", "Mg", "Mg", "Mg", "Mg", "Mg", "Mg", "Mg", "Mg"], "cartesian_positions_angstrom": [[-5.483, -9.888, -17.943], [-8.236, -7.785, -17.882], [-8.576, -10.818, -17.832], [-5.009, -3.877, -17.807], [-5.233, -6.854, -17.837], [-11.24, -8.81, -17.783], [-7.735, -1.765, -17.766], [-8.064, -4.853, -17.676], [-5.937, -12.912, -17.672], [-11.545, -11.798, -17.552], [-4.592, -0.828, -17.448], [-2.083, -2.894, -17.487], [-2.354, -5.854, -17.309], [-6.954, -9.199, -15.526], [-6.874, -3.298, -15.49], [-4.168, -8.128, -15.215], [-9.644, -7.789, -15.201], [-5.084, -11.36, -15.118], [-8.402, -11.831, -14.992], [-6.677, -6.179, -15.076], [-6.969, -0.414, -14.858], [-11.009, -10.345, -14.798], [-1.844, -1.248, -14.838], [-4.0, -3.731, -14.84], [-9.563, -4.404, -14.773], [-4.519, -1.235, -13.277], [-8.489, -2.297, -13.178], [-4.249, -6.144, -13.208], [-8.678, -6.495, -12.862], [-4.589, -12.805, -12.809], [-7.723, -9.299, -12.688], [-7.184, -12.042, -12.408], [-10.361, -11.199, -12.072], [-2.142, -2.063, -11.695], [-6.624, -2.122, -11.544], [-6.308, -6.376, -11.477], [-2.269, -6.512, -11.391], [-4.653, -10.937, -10.769], [-10.875, -8.874, -10.195], [-6.422, -8.683, -10.103], [-10.85, -12.989, -9.956], [-2.172, -4.293, -10.007], [-6.612, -12.968, -9.859], [-6.445, -4.251, -9.943], [-8.685, -8.695, -8.568], [-4.261, -8.649, -8.452], [-8.679, -4.353, -8.479], [-4.28, -4.314, -8.423], [-8.676, -0.004, -8.396], [-8.754, -12.986, -8.332], [-8.672, -6.533, -6.955], [-8.677, -2.196, -6.904], [-4.326, -6.49, -6.907], [-4.334, -2.172, -6.865], [-8.685, -10.79, -6.895], [-4.336, -10.82, -6.892], [-6.504, -10.84, -5.366], [-6.504, -6.504, -5.366], [-10.84, -10.84, -5.366], [-2.168, -6.504, -5.366], [-2.168, -2.168, -5.366], [-6.504, -2.168, -5.366], [-6.504, -8.672, -3.833], [-6.504, -4.336, -3.833], [-10.84, -8.672, -3.833], [-2.168, -4.336, -3.833], [-2.168, 0.0, -3.833], [-6.504, 0.0, -3.833], [0.0, 0.0, -2.3], [-4.336, -8.672, -2.3], [-4.336, 0.0, -2.3], [-8.672, -8.672, -2.3], [-8.672, -4.336, -2.3], [-4.336, -4.336, -2.3], [-4.336, -10.84, -0.766], [-4.336, -6.504, -0.766], [-8.672, -10.84, -0.766], [-8.672, -6.504, -0.766], [-8.672, -2.168, -0.766], [-4.336, -2.168, -0.766], [-6.504, -2.168, 0.766], [-10.84, -10.84, 0.766], [-2.168, -2.168, 0.766], [-6.504, -10.84, 0.766], [-6.504, -6.504, 0.766], [-2.168, -6.504, 0.766], [-6.504, 0.0, 2.3], [-10.84, -8.672, 2.3], [-2.168, 0.0, 2.3], [-6.504, -8.672, 2.3], [-6.504, -4.336, 2.3], [-2.168, -4.336, 2.3], [-4.336, -4.336, 3.833], [-4.336, 0.0, 3.833], [-8.672, -4.336, 3.833], [0.0, 0.0, 3.833], [-4.336, -8.672, 3.833], [-8.672, -8.672, 3.833], [-4.336, -2.168, 5.366], [-8.672, -10.84, 5.366], [-8.672, -2.168, 5.366], [-4.336, -10.84, 5.366], [-4.336, -6.504, 5.366], [-8.672, -6.504, 5.366], [-2.177, -6.539, 6.941], [-2.172, -2.174, 6.911], [-6.498, -6.562, 6.913], [-6.503, -2.138, 6.902], [-10.837, -10.838, 6.899], [-6.508, -10.819, 6.889], [-6.777, -12.991, 8.364], [-10.569, -12.99, 8.41], [-6.49, -4.35, 8.406], [-6.447, -8.703, 8.496], [-10.835, -8.712, 8.497], [-2.265, -4.344, 8.483], [-4.352, -12.961, 9.419], [-8.639, -4.322, 9.919], [-8.635, -8.704, 9.999], [-4.3, -8.684, 10.118], [-4.503, -4.14, 10.159], [-6.921, -13.053, 11.152], [-10.607, -12.983, 11.24], [-8.76, -1.957, 11.268], [-4.335, -11.021, 11.53], [-8.664, -6.557, 11.567], [-4.383, -2.171, 11.792], [-4.303, -6.5, 11.75], [-2.198, -4.392, 11.763], [-8.651, -10.779, 11.812], [-6.603, -5.809, 13.41], [-2.002, -1.813, 13.585], [-10.69, -6.968, 13.638], [-10.998, -10.642, 13.627], [-6.202, -11.471, 13.681], [-7.348, -1.813, 13.707], [-8.057, -8.774, 13.731], [-4.578, -0.162, 13.77], [-4.9, -8.549, 13.779], [-4.957, -3.424, 14.202], [-9.273, -4.244, 14.22], [-12.763, -12.665, 16.009], [-6.644, -7.597, 16.247], [-3.072, -3.666, 16.321], [-9.68, -8.709, 16.274], [-3.889, -9.746, 16.345], [-9.806, -11.66, 16.331], [-2.794, -0.505, 16.304], [-5.843, -1.619, 16.43], [-3.702, -6.731, 16.379], [-6.906, -10.52, 16.388], [-6.336, -4.652, 16.455], [-9.344, -5.795, 16.508], [-8.906, -2.54, 16.472], [-1.997, -2.145, 18.924], [-7.632, -1.15, 18.97], [-4.597, -0.184, 18.906], [-5.841, -12.142, 18.858], [-2.388, -5.154, 18.919], [-8.034, -4.172, 18.949], [-5.006, -3.168, 18.978], [-11.246, -8.179, 18.882], [-8.246, -7.221, 18.909], [-5.333, -6.154, 18.951], [-11.56, -11.204, 18.862], [-8.564, -10.205, 18.91], [-5.591, -9.128, 18.875], [-8.888, -2.686, 21.528], [-5.952, -1.664, 21.604], [-2.954, -0.646, 21.46], [-4.268, -12.653, 21.578], [-9.267, -5.696, 21.391], [-6.309, -4.632, 21.48], [-3.253, -3.64, 21.482], [-9.51, -8.744, 21.431], [-6.573, -7.662, 21.486], [-3.572, -6.668, 21.41], [-9.927, -11.701, 21.466], [-6.863, -10.669, 21.55], [-3.844, -9.676, 21.464]]}}, {"contact_face": "(10-11)", "contact_strains_percent": [3.6, -2.3], "area_angstrom2": 56.4, "formula": "Ga24Mg34Sb26", "electron_barrier_eV": 0.26, "hole_barrier_eV": 0.28, "interface_energy_J_per_m2": 0.16, "k_mesh": [6, 4, 1], "largest_force_eV_per_angstrom": 0.057, "relaxation_settled": true, "thickest_mixed_layer_angstrom": 2.8, "contact_atoms": 34, "contact_atoms_over_3.6_angstrom_from_the_semiconductors": 14, "structure_from_the_learned_potential": {"lattice_angstrom": [[4.336, 4.336, 0.0], [-8.672, 4.336, 0.0], [0.242, -0.518, 39.244]], "species": ["Mg", "Mg", "Mg", "Mg", "Mg", "Mg", "Sb", "Mg", "Mg", "Mg", "Mg", "Mg", "Sb", "Sb", "Mg", "Ga", "Ga", "Ga", "Sb", "Sb", "Sb", "Ga", "Ga", "Ga", "Sb", "Sb", "Sb", "Ga", "Ga", "Ga", "Sb", "Sb", "Sb", "Ga", "Ga", "Ga", "Sb", "Sb", "Sb", "Ga", "Ga", "Ga", "Sb", "Sb", "Sb", "Ga", "Ga", "Ga", "Sb", "Sb", "Sb", "Ga", "Ga", "Ga", "Sb", "Sb", "Sb", "Ga", "Ga", "Mg", "Sb", "Mg", "Mg", "Mg", "Sb", "Ga", "Mg", "Mg", "Mg", "Mg", "Mg", "Mg", "Mg", "Mg", "Mg", "Mg", "Mg", "Mg", "Mg", "Mg", "Mg", "Mg", "Mg", "Mg"], "cartesian_positions_angstrom": [[-1.319, 1.784, -17.758], [-4.165, 3.337, -17.619], [-7.131, 4.536, -17.624], [-1.544, 5.053, -17.55], [-4.498, 6.358, -17.355], [1.348, 3.382, -17.262], [0.747, 5.766, -15.457], [-1.288, 3.387, -15.138], [3.682, 4.248, -15.068], [-2.265, 6.657, -15.008], [-6.459, 5.576, -14.934], [-4.213, 3.511, -13.247], [-4.483, 6.394, -13.044], [0.008, 2.024, -12.993], [0.032, 4.892, -12.653], [-2.047, 6.582, -11.82], [-2.332, 2.209, -11.615], [2.14, 2.177, -11.343], [-2.122, 4.408, -10.064], [-6.511, 4.253, -9.992], [2.153, 4.417, -9.931], [-4.311, 4.338, -8.491], [-0.018, 4.346, -8.418], [-8.658, 4.32, -8.414], [-4.34, 6.48, -6.908], [-0.0, 2.169, -6.901], [0.006, 6.525, -6.908], [-2.168, 2.168, -5.366], [-2.168, 6.504, -5.366], [2.168, 2.168, -5.366], [-2.168, 4.336, -3.833], [-6.504, 4.336, -3.833], [2.168, 4.336, -3.833], [4.336, 4.336, -2.3], [0.0, 4.336, -2.3], [-4.336, 4.336, -2.3], [0.0, 2.168, -0.766], [0.0, 6.504, -0.766], [-4.336, 6.504, -0.766], [-2.168, 6.504, 0.766], [2.168, 2.168, 0.766], [-2.168, 2.168, 0.766], [-6.504, 4.336, 2.3], [2.168, 4.336, 2.3], [-2.168, 4.336, 2.3], [0.0, 4.336, 3.833], [-4.336, 4.336, 3.833], [0.0, 0.0, 3.833], [0.0, 6.504, 5.366], [-4.336, 6.504, 5.366], [0.0, 2.168, 5.366], [2.183, 2.201, 6.875], [-2.2, 2.188, 6.939], [-2.153, 6.403, 6.898], [-6.531, 4.315, 8.314], [2.108, 4.349, 8.484], [-2.123, 4.332, 8.592], [0.022, 0.299, 9.846], [-4.444, 4.537, 9.894], [0.082, 3.109, 10.013], [-4.471, 6.797, 11.532], [2.21, 5.337, 11.63], [-2.076, 4.784, 11.724], [-6.904, 5.18, 11.937], [-4.474, 2.777, 11.984], [0.046, 3.057, 12.698], [2.452, 3.51, 14.091], [-3.139, 6.813, 14.134], [-0.319, 5.264, 14.321], [-2.143, 2.735, 14.409], [-4.994, 4.278, 14.5], [0.585, 1.129, 14.673], [0.278, 3.434, 16.691], [-2.589, 4.948, 16.566], [-5.461, 6.394, 16.652], [-1.441, 0.814, 16.956], [-4.242, 2.327, 16.96], [-7.117, 3.741, 17.001], [-1.858, 3.097, 19.039], [-4.722, 4.551, 19.083], [1.067, 1.634, 19.115], [0.86, 4.801, 19.434], [-2.049, 6.264, 19.377], [-4.951, 7.682, 19.458]]}, "structure_relaxed_in_r2scan": {"lattice_angstrom": [[4.336, 4.336, 0.0], [-8.672, 4.336, 0.0], [0.254, -0.548, 39.239]], "species": ["Mg", "Mg", "Mg", "Mg", "Mg", "Mg", "Sb", "Mg", "Mg", "Mg", "Mg", "Mg", "Sb", "Sb", "Mg", "Ga", "Ga", "Ga", "Sb", "Sb", "Sb", "Ga", "Ga", "Ga", "Sb", "Sb", "Sb", "Ga", "Ga", "Ga", "Sb", "Sb", "Sb", "Ga", "Ga", "Ga", "Sb", "Sb", "Sb", "Ga", "Ga", "Ga", "Sb", "Sb", "Sb", "Ga", "Ga", "Ga", "Sb", "Sb", "Sb", "Ga", "Ga", "Ga", "Sb", "Sb", "Sb", "Ga", "Ga", "Mg", "Sb", "Mg", "Mg", "Mg", "Sb", "Ga", "Mg", "Mg", "Mg", "Mg", "Mg", "Mg", "Mg", "Mg", "Mg", "Mg", "Mg", "Mg", "Mg", "Mg", "Mg", "Mg", "Mg", "Mg"], "cartesian_positions_angstrom": [[-1.341, 1.809, -17.708], [-4.175, 3.343, -17.609], [-7.133, 4.554, -17.634], [-1.524, 5.007, -17.512], [-4.495, 6.346, -17.385], [1.337, 3.349, -17.218], [0.779, 5.782, -15.515], [-1.32, 3.408, -15.126], [3.695, 4.256, -15.051], [-2.233, 6.626, -14.981], [-6.442, 5.53, -14.9], [-4.195, 3.548, -13.301], [-4.484, 6.412, -13.024], [-0.033, 2.053, -12.962], [0.05, 4.939, -12.734], [-2.029, 6.574, -11.812], [-2.364, 2.191, -11.577], [2.116, 2.185, -11.343], [-2.136, 4.394, -10.045], [-6.51, 4.251, -9.987], [2.165, 4.41, -9.902], [-4.315, 4.334, -8.483], [-0.02, 4.337, -8.418], [-8.649, 4.31, -8.407], [-4.338, 6.477, -6.898], [0.001, 2.161, -6.897], [0.003, 6.517, -6.902], [-2.168, 2.168, -5.366], [-2.168, 6.504, -5.366], [2.168, 2.168, -5.366], [-2.168, 4.336, -3.833], [-6.504, 4.336, -3.833], [2.168, 4.336, -3.833], [4.336, 4.336, -2.3], [0.0, 4.336, -2.3], [-4.336, 4.336, -2.3], [0.0, 2.168, -0.766], [0.0, 6.504, -0.766], [-4.336, 6.504, -0.766], [-2.168, 6.504, 0.766], [2.168, 2.168, 0.766], [-2.168, 2.168, 0.766], [-6.504, 4.336, 2.3], [2.168, 4.336, 2.3], [-2.168, 4.336, 2.3], [0.0, 4.336, 3.833], [-4.336, 4.336, 3.833], [0.0, 0.0, 3.833], [0.0, 6.504, 5.366], [-4.336, 6.504, 5.366], [0.0, 2.168, 5.366], [2.185, 2.198, 6.87], [-2.201, 2.172, 6.931], [-2.149, 6.405, 6.896], [-6.514, 4.313, 8.307], [2.118, 4.329, 8.471], [-2.116, 4.311, 8.564], [0.028, 0.316, 9.828], [-4.425, 4.548, 9.898], [0.079, 3.117, 10.025], [-4.446, 6.82, 11.514], [2.195, 5.31, 11.662], [-2.063, 4.807, 11.749], [-6.919, 5.279, 11.928], [-4.458, 2.813, 12.013], [0.059, 3.144, 12.702], [2.436, 3.551, 14.115], [-3.188, 6.824, 14.135], [-0.345, 5.3, 14.34], [-2.163, 2.759, 14.375], [-5.021, 4.281, 14.49], [0.559, 1.159, 14.641], [0.252, 3.452, 16.667], [-2.615, 4.962, 16.578], [-5.497, 6.405, 16.651], [-1.443, 0.81, 16.954], [-4.26, 2.319, 16.971], [-7.128, 3.732, 17.041], [-1.887, 3.09, 19.048], [-4.748, 4.565, 19.064], [1.077, 1.627, 19.114], [0.861, 4.776, 19.459], [-2.051, 6.225, 19.408], [-4.918, 7.664, 19.446]]}}, {"contact_face": "(10-10)", "contact_strains_percent": [1.6, -3.2], "area_angstrom2": 112.8, "formula": "Ga48Mg64Sb54", "electron_barrier_eV": 0.34, "hole_barrier_eV": 0.19, "interface_energy_J_per_m2": 0.14, "rough_electron_barriers_at_the_semiconductors_upper_and_lower_faces_from_the_field_in_its_middle_eV": [0.28, 0.41], "k_mesh": [4, 2, 1], "largest_force_eV_per_angstrom": 0.042, "relaxation_settled": true, "thickest_mixed_layer_angstrom": 3.9, "contact_atoms": 64, "contact_atoms_over_3.6_angstrom_from_the_semiconductors": 29, "structure_from_the_learned_potential": {"lattice_angstrom": [[4.336, 4.336, 0.0], [-13.008, 13.008, 0.0], [-1.444, -2.513, 39.112]], "species": ["Mg", "Mg", "Mg", "Mg", "Mg", "Mg", "Mg", "Sb", "Mg", "Mg", "Mg", "Mg", "Sb", "Mg", "Mg", "Mg", "Mg", "Sb", "Sb", "Mg", "Sb", "Sb", "Ga", "Mg", "Ga", "Mg", "Ga", "Ga", "Ga", "Ga", "Sb", "Sb", "Sb", "Sb", "Sb", "Sb", "Ga", "Ga", "Ga", "Ga", "Ga", "Ga", "Sb", "Sb", "Sb", "Sb", "Sb", "Sb", "Ga", "Ga", "Ga", "Ga", "Ga", "Ga", "Sb", "Sb", "Sb", "Sb", "Sb", "Sb", "Ga", "Ga", "Ga", "Ga", "Ga", "Ga", "Sb", "Sb", "Sb", "Sb", "Sb", "Sb", "Ga", "Ga", "Ga", "Ga", "Ga", "Ga", "Sb", "Sb", "Sb", "Sb", "Sb", "Sb", "Ga", "Ga", "Ga", "Ga", "Ga", "Ga", "Sb", "Sb", "Sb", "Sb", "Sb", "Sb", "Ga", "Ga", "Ga", "Ga", "Ga", "Ga", "Sb", "Sb", "Sb", "Sb", "Sb", "Sb", "Ga", "Ga", "Ga", "Ga", "Ga", "Mg", "Mg", "Sb", "Sb", "Sb", "Sb", "Mg", "Sb", "Mg", "Sb", "Mg", "Mg", "Mg", "Mg", "Mg", "Mg", "Mg", "Ga", "Mg", "Mg", "Mg", "Mg", "Mg", "Mg", "Mg", "Mg", "Mg", "Mg", "Mg", "Mg", "Mg", "Mg", "Mg", "Mg", "Mg", "Mg", "Mg", "Mg", "Mg", "Mg", "Mg", "Mg", "Mg", "Mg", "Mg", "Mg", "Mg", "Mg", "Mg", "Mg", "Mg", "Mg", "Mg"], "cartesian_positions_angstrom": [[2.132, 2.181, -17.446], [-7.778, 14.579, -17.445], [-3.035, 8.329, -17.15], [-9.146, 9.634, -17.197], [-6.133, 8.958, -17.072], [-0.889, 2.614, -16.791], [0.194, 7.588, -16.4], [-3.733, 6.108, -15.448], [-5.661, 11.61, -15.47], [-8.708, 12.306, -15.573], [-2.3, 10.745, -15.197], [-11.859, 13.282, -15.309], [-9.23, 15.284, -15.069], [1.742, 4.48, -14.77], [-6.453, 14.51, -14.451], [-1.581, 4.464, -14.319], [-7.687, 9.182, -14.356], [0.109, 6.705, -13.562], [0.19, 2.249, -13.499], [-4.285, 7.907, -13.234], [-4.415, 10.772, -13.043], [-8.66, 11.487, -12.791], [-8.734, 14.346, -12.561], [-4.331, 4.956, -12.424], [-2.191, 6.64, -11.792], [-2.041, 2.137, -11.718], [-6.376, 6.672, -11.754], [-10.881, 15.037, -11.52], [-6.612, 15.11, -11.465], [-6.465, 10.919, -11.318], [-2.11, 4.448, -10.116], [-2.083, 8.776, -10.092], [2.15, 4.252, -10.062], [-6.51, 8.659, -9.969], [-11.027, 12.928, -9.915], [-6.442, 13.056, -9.812], [-4.25, 4.383, -8.507], [0.02, 4.352, -8.491], [-4.278, 8.67, -8.501], [-8.759, 12.999, -8.464], [4.185, 4.287, -8.381], [-8.615, 8.669, -8.324], [-8.664, 10.867, -6.88], [-8.69, 15.137, -6.877], [-4.322, 6.521, -6.922], [-4.323, 10.802, -6.895], [-0.024, 2.174, -6.918], [0.013, 6.533, -6.941], [-2.168, 10.84, -5.366], [-6.504, 10.84, -5.366], [-2.168, 2.168, -5.366], [-2.168, 6.504, -5.366], [-10.84, 10.84, -5.366], [2.168, 2.168, -5.366], [-6.504, 8.672, -3.833], [-6.504, 13.008, -3.833], [-2.168, 4.336, -3.833], [-2.168, 8.672, -3.833], [-10.84, 13.008, -3.833], [2.168, 4.336, -3.833], [-4.336, 4.336, -2.3], [-4.336, 8.672, -2.3], [0.0, 0.0, -2.3], [0.0, 4.336, -2.3], [-8.672, 8.672, -2.3], [-8.672, 13.008, -2.3], [-4.336, 6.504, -0.766], [-4.336, 10.84, -0.766], [0.0, 2.168, -0.766], [0.0, 6.504, -0.766], [-8.672, 10.84, -0.766], [-8.672, 15.176, -0.766], [-2.168, 2.168, 0.766], [-2.168, 6.504, 0.766], [-10.84, 10.84, 0.766], [2.168, 2.168, 0.766], [-6.504, 6.504, 0.766], [-6.504, 10.84, 0.766], [-2.168, 4.336, 2.3], [-2.168, 8.672, 2.3], [-10.84, 13.008, 2.3], [2.168, 4.336, 2.3], [-6.504, 8.672, 2.3], [-6.504, 13.008, 2.3], [0.0, 0.0, 3.833], [0.0, 4.336, 3.833], [-8.672, 8.672, 3.833], [-8.672, 13.008, 3.833], [-4.336, 4.336, 3.833], [-4.336, 8.672, 3.833], [0.0, 2.168, 5.366], [0.0, 6.504, 5.366], [-8.672, 10.84, 5.366], [-8.672, 15.176, 5.366], [-4.336, 6.504, 5.366], [-4.336, 10.84, 5.366], [-10.848, 10.86, 6.924], [2.186, 2.193, 6.915], [-6.508, 6.497, 6.912], [-6.52, 10.823, 6.928], [-2.161, 2.213, 6.846], [-2.178, 6.523, 6.893], [2.26, 4.42, 8.373], [-2.172, 4.347, 8.393], [-2.187, 8.659, 8.462], [-6.504, 8.639, 8.489], [-10.755, 13.017, 8.498], [-6.528, 13.004, 8.548], [0.056, 4.35, 9.795], [0.011, 8.576, 9.951], [-12.945, 13.025, 10.004], [-4.346, 8.631, 10.033], [-4.324, 12.85, 10.038], [-8.691, 12.368, 10.33], [-7.21, 15.052, 10.618], [0.388, 2.316, 11.406], [0.038, 6.382, 11.537], [-4.316, 6.377, 11.571], [-4.518, 10.743, 11.663], [-9.936, 16.055, 11.957], [-9.099, 10.195, 12.077], [-1.897, 2.539, 13.009], [-8.664, 13.76, 13.016], [-3.678, 8.57, 13.285], [-6.56, 7.0, 13.307], [-0.506, 8.558, 13.398], [-6.764, 11.446, 13.285], [-2.127, 5.825, 13.528], [-11.282, 12.295, 13.444], [0.687, 4.358, 13.695], [3.403, 4.525, 14.259], [-8.411, 9.18, 15.054], [-10.267, 14.939, 15.282], [-7.106, 14.153, 15.396], [0.902, 7.328, 15.744], [-5.406, 8.626, 15.659], [-0.404, 2.409, 15.775], [-2.197, 7.98, 15.792], [-3.208, 10.786, 16.354], [-4.382, 5.82, 16.34], [-6.269, 11.381, 16.364], [-12.326, 12.661, 16.399], [-9.306, 12.002, 16.126], [1.812, 4.548, 16.606], [-1.257, 5.185, 16.595], [-3.797, 8.23, 18.369], [-0.628, 7.653, 18.503], [-6.886, 8.884, 18.249], [-8.752, 14.497, 18.056], [-5.55, 13.874, 18.045], [1.164, 2.117, 18.372], [-1.907, 2.728, 18.477], [-4.74, 11.062, 19.161], [-5.995, 6.103, 19.208], [-7.764, 11.722, 19.016], [3.385, 4.295, 19.191], [-10.819, 12.306, 19.024], [0.287, 4.887, 19.496], [-2.825, 5.441, 19.396], [-5.35, 8.589, 21.107], [-2.28, 7.896, 21.118], [-8.44, 9.231, 20.891], [-10.22, 14.868, 20.92], [-7.172, 14.193, 20.787], [-0.352, 2.447, 21.237], [0.972, 7.263, 21.377]]}, "structure_relaxed_in_r2scan": {"lattice_angstrom": [[4.336, 4.336, 0.0], [-13.008, 13.008, 0.0], [-1.43, -2.523, 39.073]], "species": ["Mg", "Mg", "Mg", "Mg", "Mg", "Mg", "Mg", "Sb", "Mg", "Mg", "Mg", "Mg", "Sb", "Mg", "Mg", "Mg", "Mg", "Sb", "Sb", "Mg", "Sb", "Sb", "Ga", "Mg", "Ga", "Mg", "Ga", "Ga", "Ga", "Ga", "Sb", "Sb", "Sb", "Sb", "Sb", "Sb", "Ga", "Ga", "Ga", "Ga", "Ga", "Ga", "Sb", "Sb", "Sb", "Sb", "Sb", "Sb", "Ga", "Ga", "Ga", "Ga", "Ga", "Ga", "Sb", "Sb", "Sb", "Sb", "Sb", "Sb", "Ga", "Ga", "Ga", "Ga", "Ga", "Ga", "Sb", "Sb", "Sb", "Sb", "Sb", "Sb", "Ga", "Ga", "Ga", "Ga", "Ga", "Ga", "Sb", "Sb", "Sb", "Sb", "Sb", "Sb", "Ga", "Ga", "Ga", "Ga", "Ga", "Ga", "Sb", "Sb", "Sb", "Sb", "Sb", "Sb", "Ga", "Ga", "Ga", "Ga", "Ga", "Ga", "Sb", "Sb", "Sb", "Sb", "Sb", "Sb", "Ga", "Ga", "Ga", "Ga", "Ga", "Mg", "Mg", "Sb", "Sb", "Sb", "Sb", "Mg", "Sb", "Mg", "Sb", "Mg", "Mg", "Mg", "Mg", "Mg", "Mg", "Mg", "Ga", "Mg", "Mg", "Mg", "Mg", "Mg", "Mg", "Mg", "Mg", "Mg", "Mg", "Mg", "Mg", "Mg", "Mg", "Mg", "Mg", "Mg", "Mg", "Mg", "Mg", "Mg", "Mg", "Mg", "Mg", "Mg", "Mg", "Mg", "Mg", "Mg", "Mg", "Mg", "Mg", "Mg", "Mg", "Mg"], "cartesian_positions_angstrom": [[2.127, 2.158, -17.415], [-7.786, 14.595, -17.409], [-3.014, 8.345, -17.115], [-9.164, 9.64, -17.206], [-6.132, 8.965, -17.038], [-0.891, 2.602, -16.777], [0.144, 7.594, -16.407], [-3.704, 6.124, -15.462], [-5.66, 11.648, -15.427], [-8.749, 12.334, -15.536], [-2.306, 10.79, -15.176], [-11.808, 13.232, -15.298], [-9.246, 15.277, -15.06], [1.76, 4.486, -14.814], [-6.45, 14.536, -14.431], [-1.545, 4.463, -14.388], [-7.661, 9.235, -14.347], [0.071, 6.709, -13.536], [0.207, 2.255, -13.502], [-4.333, 7.857, -13.235], [-4.417, 10.678, -13.038], [-8.66, 11.54, -12.774], [-8.739, 14.368, -12.55], [-4.318, 4.967, -12.428], [-2.217, 6.649, -11.768], [-2.04, 2.138, -11.715], [-6.394, 6.642, -11.745], [-10.89, 15.037, -11.506], [-6.604, 15.116, -11.465], [-6.477, 10.888, -11.317], [-2.102, 4.458, -10.104], [-2.095, 8.766, -10.067], [2.155, 4.248, -10.049], [-6.516, 8.632, -9.961], [-11.017, 12.928, -9.903], [-6.435, 13.044, -9.827], [-4.247, 4.369, -8.506], [0.025, 4.34, -8.486], [-4.288, 8.664, -8.488], [-8.748, 12.992, -8.467], [4.192, 4.286, -8.374], [-8.617, 8.659, -8.323], [-8.662, 10.859, -6.879], [-8.691, 15.132, -6.877], [-4.324, 6.508, -6.919], [-4.325, 10.797, -6.887], [-0.02, 2.173, -6.911], [0.012, 6.518, -6.94], [-2.168, 10.84, -5.366], [-6.504, 10.84, -5.366], [-2.168, 2.168, -5.366], [-2.168, 6.504, -5.366], [-10.84, 10.84, -5.366], [2.168, 2.168, -5.366], [-6.504, 8.672, -3.833], [-6.504, 13.008, -3.833], [-2.168, 4.336, -3.833], [-2.168, 8.672, -3.833], [-10.84, 13.008, -3.833], [2.168, 4.336, -3.833], [-4.336, 4.336, -2.3], [-4.336, 8.672, -2.3], [0.0, 0.0, -2.3], [0.0, 4.336, -2.3], [-8.672, 8.672, -2.3], [-8.672, 13.008, -2.3], [-4.336, 6.504, -0.766], [-4.336, 10.84, -0.766], [0.0, 2.168, -0.766], [0.0, 6.504, -0.766], [-8.672, 10.84, -0.766], [-8.672, 15.176, -0.766], [-2.168, 2.168, 0.766], [-2.168, 6.504, 0.766], [-10.84, 10.84, 0.766], [2.168, 2.168, 0.766], [-6.504, 6.504, 0.766], [-6.504, 10.84, 0.766], [-2.168, 4.336, 2.3], [-2.168, 8.672, 2.3], [-10.84, 13.008, 2.3], [2.168, 4.336, 2.3], [-6.504, 8.672, 2.3], [-6.504, 13.008, 2.3], [0.0, 0.0, 3.833], [0.0, 4.336, 3.833], [-8.672, 8.672, 3.833], [-8.672, 13.008, 3.833], [-4.336, 4.336, 3.833], [-4.336, 8.672, 3.833], [0.0, 2.168, 5.366], [0.0, 6.504, 5.366], [-8.672, 10.84, 5.366], [-8.672, 15.176, 5.366], [-4.336, 6.504, 5.366], [-4.336, 10.84, 5.366], [-10.844, 10.86, 6.918], [2.183, 2.185, 6.904], [-6.507, 6.501, 6.916], [-6.517, 10.827, 6.927], [-2.161, 2.198, 6.845], [-2.176, 6.525, 6.893], [2.266, 4.402, 8.361], [-2.158, 4.339, 8.383], [-2.182, 8.662, 8.469], [-6.504, 8.651, 8.492], [-10.746, 13.019, 8.474], [-6.516, 13.013, 8.533], [0.067, 4.309, 9.793], [0.03, 8.555, 9.929], [-12.932, 13.001, 9.975], [-4.347, 8.632, 10.033], [-4.324, 12.864, 10.037], [-8.69, 12.356, 10.324], [-7.246, 15.041, 10.668], [0.406, 2.266, 11.394], [0.046, 6.366, 11.501], [-4.321, 6.353, 11.553], [-4.54, 10.752, 11.657], [-9.938, 16.08, 11.972], [-9.13, 10.196, 12.079], [-1.888, 2.549, 12.971], [-8.691, 13.733, 13.011], [-3.674, 8.543, 13.256], [-6.547, 6.961, 13.311], [-0.503, 8.525, 13.368], [-6.789, 11.467, 13.271], [-2.115, 5.802, 13.481], [-11.33, 12.332, 13.46], [0.704, 4.366, 13.691], [3.427, 4.543, 14.231], [-8.437, 9.17, 15.011], [-10.299, 14.98, 15.289], [-7.121, 14.173, 15.384], [0.932, 7.335, 15.719], [-5.41, 8.611, 15.622], [-0.394, 2.414, 15.759], [-2.176, 7.973, 15.761], [-3.205, 10.779, 16.392], [-4.376, 5.816, 16.395], [-6.268, 11.382, 16.356], [-12.344, 12.691, 16.392], [-9.335, 12.025, 16.13], [1.805, 4.564, 16.588], [-1.246, 5.172, 16.566], [-3.787, 8.238, 18.359], [-0.635, 7.656, 18.485], [-6.877, 8.882, 18.265], [-8.747, 14.498, 18.056], [-5.558, 13.858, 18.083], [1.173, 2.12, 18.335], [-1.906, 2.729, 18.443], [-4.73, 11.07, 19.162], [-5.993, 6.107, 19.208], [-7.765, 11.72, 19.017], [3.375, 4.289, 19.165], [-10.836, 12.29, 19.034], [0.295, 4.885, 19.453], [-2.798, 5.451, 19.392], [-5.363, 8.589, 21.089], [-2.278, 7.896, 21.117], [-8.444, 9.227, 20.91], [-10.226, 14.837, 20.922], [-7.179, 14.192, 20.802], [-0.343, 2.429, 21.203], [0.984, 7.278, 21.333]]}}], "notes_on_the_results": {"notes": ["in cells 1, 2 and 4 the two interfaces together are rich in the semiconductor's anions, as the search could choose among a face's endings and add atoms; a real contact with fewer to draw on could have another barrier", "the chemical potentials given are in the middle of the range that the two crystals allow; the search could add or remove atoms at those, as if from a reservoir, and the interface energy includes what that gained; had the two crystals been their only source, with pure elements left over, the same cells would give about 0.2 J/m², or less if those elements reacted in turn", "at electron barriers under 0.20 eV the Fermi level is inside r²SCAN's own conduction band, whose electrons may hold the barrier up", "in all of its cells the two crystals have mixed, so the interface isn't abrupt: the barrier there is that of the mixed layer found, and not of the contact's own crystal and face, and the interface energy includes the heat of that reaction, as far as this thin cell and short search let it go", "in cell 1 the thin contact has sheared, changed its structure or lost its order, as most atoms in its middle have left its crystal's sites, and the interface energy includes what that gained", "the calculated gap is 0.2 to 0.4 eV narrower than the measured one"]}, "run_times": ["structure search with the learned potential PET-MAD, 7 runs (84 to 180 atoms): 409 to 915 s each on 16 vCPUs (AMD EPYC, Intel Xeon).", "r²SCAN relaxation in our DFT code, 4 runs (84 to 180 atoms): 52 to 254 s each on 16 vCPUs (AMD EPYC).", "r²SCAN single point in our DFT code (135 atoms): 635 s on 16 vCPUs (AMD EPYC).", "r²SCAN single point in our DFT code, 2 runs (166 to 180 atoms): 137 to 164 s each on 60 vCPUs (AMD EPYC, Intel Xeon).", "r²SCAN single point in our DFT code (84 atoms): 122 s on 16 vCPUs (AMD EPYC)."]}